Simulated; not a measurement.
{"formula": "GaSe", "space_group": "P6_3mc", "property": "point defect", "of": {"defect": "Sb on Se's site", "site": ["Se", "2b", "1/3", "2/3", 0.6116]}, "method": {"name": "HSE06 supercell at one k-point, with the atoms held where r²SCAN+rVV10 left them after a search in PBEsol, and corrected for its size", "program": "VASP 6.6.1, with our DFT code for the band gap and the permittivities, and pydefect 0.10.1 for the correction"}, "notes": ["Only the nearest neighbours are listed, so longer bonds may be left out.", "The remaining notes are on the crystal's structure and ground state.", "The gap in r²SCAN+rVV10 is typically 20 to 30% too narrow, by our tests."], "caution": "Some of these results are doubtful; see the notes after them.", "structure": {"cell": {"a": 3.755, "c": 32.175}, "sites": [["Ga", "2a", 0, 0, 0], ["Ga", "2a", 0, 0, 0.0756], ["Ga", "2b", "1/3", "2/3", 0.2496], ["Ga", "2b", "1/3", "2/3", 0.3252], ["Se", "2a", 0, 0, 0.2137], ["Se", "2a", 0, 0, 0.3612], ["Se", "2b", "1/3", "2/3", 0.464], ["Se", "2b", "1/3", "2/3", 0.6116]], "relaxed_in": "r²SCAN+rVV10", "starting_structure": "a measured one from the Crystallography Open Database"}, "values": {"host_band_gap_eV": 1.86, "stable_charges": [0, -1], "transition_levels": [{"charges": "0/-1", "above_valence_band_eV": null, "below_conduction_band_eV": null}]}, "ground_state": {"method": "r²SCAN+rVV10", "program": "our DFT code", "energy_above_hull_meV_per_atom": 0, "magnetic_order": "none"}, "notes_on_the_results": {"notes": ["Charges from +1 to −1 were calculated, in a supercell of 144 atoms whose images lie 11.3 Å apart. There, at one mean-value k-point, away from Γ, VASP relaxed ten defect structures with PBEsol, and then, with r²SCAN+rVV10, the best at each charge that the defect held. A relaxation stops, often at its first step in the second functional, once it is predicted to gain under 4 meV more in the first or 8 meV in the second, and that gain is counted. One that runs out of steps may have up to 50 meV left. The size correction (after Kumagai and Oba) uses a static permittivity taken as 6.0 to 10.3 by axis. In our DFT code's perturbation theory with r²SCAN a polar vibration is too near zero in frequency to fix the permittivity, and that vibration is taken as real and very soft. Of three sites it is on the one that is lowest at a charge of −1, by 0.03 and 0.04 eV in PBEsol. Its other charges were started only there, and on another site its levels may differ. Of the four sites that Se has, only three were calculated.", "VASP then ran HSE06 on three of the defect's structures and on the perfect cell, with the atoms held. Those are the states that were stable in r²SCAN or might become so, and the hybrid hasn't tested any other charge. The valence-band top is the perfect cell's highest level, moved by r²SCAN's step from its k-point to the true top, and the gap of 1.9 eV is HSE06's by our DFT code.", "A carrier is widely spread in the hybrid. In so small a cell its exchange with itself and the size correction then make its level too deep, so that isn't settled. In our tests such acceptors came out 0.15 to 0.35 eV deeper than measured.", "A charge of +1 isn't counted, since its last carriers are probably the band's own, which only so small a cell holds near the defect.", "As the Fermi level rises through the gap, the defect's charge seems to go from +1 to 0, then −1. (+1/0) isn't settled, and came out 0.09 eV above the valence-band top and 1.77 eV below the conduction-band bottom. (0/−1) isn't settled, and came out 0.31 eV above the valence-band top and 1.55 eV below the conduction-band bottom.", "Counting from the valence-band top, the study from r²SCAN+rVV10's energies, in the same gap, has (0/−1) at 0.13 eV.", "At a charge of −1, it has 3 Ga at 2.58 Å, where Se had 3 Ga at 2.46 Å, and lies 0.3 Å off the site. At a charge of 0, with one unpaired electron, it has 3 Ga at 2.57 Å, where Se had 3 Ga at 2.46 Å, and lies 0.3 Å off the site. At a charge of +1, it has 3 Ga at 2.57 Å, where Se had 3 Ga at 2.46 Å, and lies 0.3 Å off the site.", "At a charge of +1 a carrier has a wide orbital, which in so small a cell gains up to 0.04 eV too much by exchange with itself, so it may be bound that much less."], "on_the_method": {"known_error": "Only two deep acceptors' levels were checked, which were 0.06 and 0.13 eV deeper than measured."}}, "run_times": {"this_property": ["Our DFT code, r²SCAN single point, 2 runs (16 atoms): 11 s (36 k-points) and 18 s (200 k-points) on 4 vCPUs (AMD EPYC).", "Our DFT code, r²SCAN single point with band energies, 2 runs (16 atoms, 36 k-points): 21 s (bands at 42 k-points) and 29 s (bands at 3 k-points) on 4 vCPUs.", "Our DFT code, HSE06 single point with band energies (16 atoms, 49 k-points, bands at 3 k-points): 3.7 min on 16 vCPUs (Intel Xeon).", "Our DFT code, r²SCAN single point with band energies (16 atoms, 64 k-points, bands at 4 k-points): 18 s on 4 vCPUs (Intel Xeon 6975P-C).", "Our DFT code, r²SCAN DFPT Γ-point phonons, permittivity and Born charges with their ground state (16 atoms, 64 k-points, 288-point k-mesh for the density and further k-points of its own for the field's response): 3.0 min on 16 vCPUs (AMD EPYC).", "pydefect, finite-size charge corrections, 12 runs: 3 to 4 s each on 4 vCPUs, summing to 44 s.", "Its runs, timed or not, include those on the perfect crystal, and the semilocal search for the defect's structures."]}}